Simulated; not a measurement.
{"material": "amorphous Zr₀.₈Sm₀.₂O₁.₃₈N₀.₃₅ on 4H-SiC", "family": "amorphous insulators on GaN and silicon carbide", "design": {"channel": "4H-SiC", "host": "Zr", "guest": "Sm", "share": 0.2, "nitrogen": 0.2}, "what": "one cell of amorphous Zr₀.₈Sm₀.₂O₁.₃₈N₀.₃₅", "formula": "Sm7Zr30N13O51", "method": "Quenched from the melt with the learned potential PET-MAD, which also gave the vibrations, and relaxed with its cell in r²SCAN (our DFT code). The gap with vibrations is from one snapshot, so its difference from the gap at rest is noisy. A gap is at Γ. It passes over one filled level for every 20 anions, and up to as many empty ones that are spread over fewer than ten atoms. The optical permittivity is from r²SCAN in VASP.", "check_against_measurements": {"summary": "Barriers for holes were compared with 18 photoemission values from three groups, mostly of simple oxides on GaN. A change of insulator within one group's values was 0.63 eV off, against 1.03 eV for predicting no change, but among the metal oxides alone it was hardly better than predicting no change. Barriers for electrons failed the same check (1.6 eV off, no better than no change), and oxynitrides, the interface's own dipole and the other properties are unchecked.", "properties": {"barrier for holes": {"bar": "missed, with an error in a change of 0.63 eV, where 0.5 was allowed and predicting no change gives 1.03", "least_change_taken_as_resolved": "0.65 eV"}}, "failed": {"barrier for electrons": "an error in a change of 1.63 eV, against a bar of 0.50 and 1.60 for predicting no change"}}, "known_limit": "Against 12 measured cases on GaN and SiC, ten of this method's conduction edges were within about 0.8 eV, as often high as low. MgO's was about 3 eV too low, and that of an oxide of Al and Ti 1.5 eV too high. So a change in the barrier for electrons between insulators was no better than predicting none. Where our DFT code holds a lanthanide's 4f shell in the core, it uses pslibrary's PAW files with an added f projector. That projector was set by agreement with VASP, so a repeat in VASP isn't wholly independent.", "caveats": ["The learned potential treated Sm as Y. DFT has Sm with its 4f shell in the core, so the edges leave out any 4f levels.", "By our own rule, a cell is partly crystallised if its cations' strongest Bragg peak is over half a perfect crystal's. Glassy ones have 0.15 to 0.4 of it, and some lie between.", "The hybrid's gaps of these glasses can miss those of real films by about 2 eV either way. Silica's is 9.9 eV against a measured 8.9 (Afanas'ev and Stesmans, 2000), and MgO's barriers on GaN are 2.3 eV for holes and 0.1 for electrons, against a measured 1.2 and 2.8 (Supardan and colleagues, 2019)."], "quench_ps": 13.8, "partly_crystallised": false, "density_g_cm3": 5.538, "optical_permittivity_zz": 4.873, "gap_ev": {"r2scan": 3.3, "hse06": 4.133, "dielectric_dependent_pbe0": 4.523, "dielectric_dependent_pbe0_with_vibrations": 4.196}, "cations": {"Sm": {"anions_around": 6.571, "median_bond_angstrom": 2.368}, "Zr": {"anions_around": 5.833, "median_bond_angstrom": 2.129}}, "largest_force_left_ev_angstrom": 0.044, "structure_from_learned_potential": {"lattice_angstrom": [[11.266, 0.0, 0.0], [0.0, 11.266, 0.0], [0.0, 0.0, 11.266]], "sites_fractional": [["O", 0.081, 0.0194, 0.9038], ["O", 0.3182, 0.6618, 0.1534], ["O", 0.6224, 0.1037, 0.8834], ["N", 0.5455, 0.1096, 0.1128], ["Zr", 0.8806, 0.4568, 0.0801], ["Zr", 0.4429, 0.6862, 0.6692], ["N", 0.0228, 0.5683, 0.1601], ["Zr", 0.325, 0.206, 0.3249], ["O", 0.6967, 0.4047, 0.8242], ["O", 0.4937, 0.4086, 0.5317], ["Zr", 0.8588, 0.7503, 0.9736], ["O", 0.31, 0.3063, 0.4724], ["Zr", 0.9747, 0.6839, 0.3068], ["O", 0.8562, 0.1835, 0.8624], ["N", 0.4509, 0.0955, 0.4484], ["Zr", 0.6342, 0.692, 0.1793], ["Zr", 0.6916, 0.6809, 0.4592], ["Zr", 0.6552, 0.986, 0.0197], ["N", 0.5829, 0.5964, 0.3249], ["Zr", 0.1955, 0.1311, 0.7995], ["O", 0.6117, 0.679, 0.6215], ["Zr", 0.1517, 0.6742, 0.0776], ["Zr", 0.6857, 0.2118, 0.1937], ["Sm", 0.8598, 0.3648, 0.4826], ["O", 0.4705, 0.3745, 0.0095], ["O", 0.6445, 0.8789, 0.1836], ["O", 0.988, 0.8796, 0.7034], ["O", 0.2542, 0.8788, 0.4294], ["N", 0.944, 0.955, 0.3948], ["N", 0.7172, 0.8664, 0.4602], ["Zr", 0.455, 0.2431, 0.593], ["N", 0.9747, 0.5287, 0.4004], ["N", 0.7845, 0.0763, 0.1415], ["Sm", 0.153, 0.8196, 0.8094], ["N", 0.3648, 0.6737, 0.5071], ["O", 0.5111, 0.5943, 0.0842], ["O", 0.9218, 0.4702, 0.6649], ["O", 0.2572, 0.5336, 0.3338], ["O", 0.348, 0.7575, 0.8001], ["N", 0.1428, 0.319, 0.7864], ["Zr", 0.3168, 0.496, 0.5072], ["Zr", 0.503, 0.99, 0.2691], ["Zr", 0.0742, 0.4137, 0.2855], ["Sm", 0.2528, 0.0022, 0.0602], ["O", 0.9525, 0.335, 0.1843], ["O", 0.8996, 0.855, 0.1458], ["O", 0.4703, 0.3331, 0.2787], ["Zr", 0.7946, 0.9298, 0.2874], ["O", 0.028, 0.142, 0.6927], ["Zr", 0.474, 0.2048, 0.9487], ["Zr", 0.6919, 0.2315, 0.7638], ["O", 0.45, 0.8217, 0.2852], ["O", 0.5014, 0.2657, 0.7716], ["O", 0.5344, 0.6092, 0.8553], ["O", 0.2308, 0.3213, 0.2208], ["O", 0.8275, 0.2707, 0.6519], ["O", 0.1959, 0.1018, 0.4285], ["O", 0.364, 0.5205, 0.6987], ["Zr", 0.324, 0.9872, 0.5539], ["Sm", 0.1415, 0.2585, 0.5603], ["O", 0.2555, 0.8225, 0.9967], ["O", 0.0396, 0.7505, 0.4732], ["O", 0.9435, 0.434, 0.9224], ["Sm", 0.9507, 0.0259, 0.0597], ["O", 0.1367, 0.7791, 0.2499], ["O", 0.3372, 0.0495, 0.2284], ["Zr", 0.0265, 0.5955, 0.5741], ["O", 0.8218, 0.9332, 0.928], ["Sm", 0.3659, 0.4643, 0.1617], ["Zr", 0.114, 0.9596, 0.3391], ["O", 0.7942, 0.7185, 0.2991], ["O", 0.0274, 0.2936, 0.4136], ["O", 0.2446, 0.5655, 0.9564], ["O", 0.7136, 0.3576, 0.0824], ["O", 0.8117, 0.6965, 0.8226], ["Zr", 0.4135, 0.7153, 0.9663], ["O", 0.1124, 0.6417, 0.7359], ["N", 0.3152, 0.1356, 0.9351], ["Zr", 0.6107, 0.4895, 0.9684], ["O", 0.6228, 0.1751, 0.6026], ["Zr", 0.6202, 0.0047, 0.532], ["O", 0.3048, 0.1609, 0.6494], ["O", 0.0343, 0.7486, 0.9588], ["O", 0.7864, 0.0, 0.6482], ["O", 0.8455, 0.6852, 0.5681], ["O", 0.4819, 0.9116, 0.6052], ["Zr", 0.2082, 0.4958, 0.7789], ["Zr", 0.9568, 0.3236, 0.7829], ["Zr", 0.3089, 0.7255, 0.3373], ["Zr", 0.9128, 0.0266, 0.7711], ["O", 0.2275, 0.9659, 0.7052], ["Sm", 0.7468, 0.5649, 0.709], ["O", 0.7241, 0.3109, 0.346], ["O", 0.1022, 0.0315, 0.1765], ["N", 0.1592, 0.466, 0.583], ["O", 0.6591, 0.0607, 0.3439], ["O", 0.5326, 0.8423, 0.9929], ["Zr", 0.5928, 0.4274, 0.3846], ["O", 0.7173, 0.497, 0.5049], ["Zr", 0.891, 0.863, 0.5478], ["N", 0.7526, 0.6084, 0.0597]]}, "structure_after_r2scan": {"lattice_angstrom": [[11.565, -0.113, -0.308], [-0.113, 11.044, 0.054], [-0.308, 0.054, 11.248]], "sites_fractional": [["O", 0.0783, 0.0406, 0.9137], ["O", 0.3195, 0.6608, 0.1575], ["O", 0.6286, 0.1034, 0.8889], ["N", 0.55, 0.1028, 0.1078], ["Zr", 0.8758, 0.4564, 0.06], ["Zr", 0.4582, 0.6892, 0.6719], ["N", 0.0189, 0.5652, 0.1458], ["Zr", 0.3187, 0.2017, 0.327], ["O", 0.6821, 0.4109, 0.8295], ["O", 0.4967, 0.4067, 0.5345], ["Zr", 0.8711, 0.7636, 0.9861], ["O", 0.3102, 0.3039, 0.4746], ["Zr", 0.9657, 0.6849, 0.286], ["O", 0.8665, 0.1918, 0.8755], ["N", 0.4479, 0.0911, 0.4559], ["Zr", 0.6451, 0.6849, 0.1838], ["Zr", 0.6901, 0.6753, 0.4677], ["Zr", 0.6596, 0.9805, 0.0209], ["N", 0.5805, 0.5903, 0.3263], ["Zr", 0.1971, 0.1339, 0.8004], ["O", 0.6234, 0.6671, 0.6321], ["Zr", 0.1567, 0.6711, 0.0754], ["Zr", 0.682, 0.2105, 0.1912], ["Sm", 0.8615, 0.354, 0.4759], ["O", 0.4752, 0.3668, 0.0102], ["O", 0.6415, 0.8735, 0.1879], ["O", 0.9849, 0.8864, 0.711], ["O", 0.2477, 0.8709, 0.4337], ["N", 0.9351, 0.9696, 0.4072], ["N", 0.715, 0.8665, 0.4648], ["Zr", 0.4546, 0.239, 0.5964], ["N", 0.9723, 0.5231, 0.3851], ["N", 0.7869, 0.0751, 0.1534], ["Sm", 0.1555, 0.8157, 0.805], ["N", 0.3801, 0.6719, 0.5028], ["O", 0.5126, 0.5977, 0.0833], ["O", 0.9457, 0.4602, 0.6459], ["O", 0.2464, 0.5323, 0.3336], ["O", 0.349, 0.7545, 0.7914], ["N", 0.1492, 0.3225, 0.7884], ["Zr", 0.323, 0.4941, 0.5062], ["Zr", 0.5026, 0.9926, 0.2655], ["Zr", 0.0757, 0.4126, 0.2755], ["Sm", 0.2272, 0.9964, 0.066], ["O", 0.9648, 0.3199, 0.1485], ["O", 0.8907, 0.8318, 0.1683], ["O", 0.4621, 0.3242, 0.2831], ["Zr", 0.7929, 0.9333, 0.2923], ["O", 0.0158, 0.1491, 0.6969], ["Zr", 0.4743, 0.1954, 0.947], ["Zr", 0.6897, 0.2362, 0.7736], ["O", 0.4432, 0.829, 0.291], ["O", 0.5034, 0.2604, 0.7752], ["O", 0.5245, 0.6145, 0.8561], ["O", 0.2236, 0.3169, 0.2182], ["O", 0.8157, 0.2853, 0.6657], ["O", 0.1964, 0.0929, 0.4289], ["O", 0.3688, 0.5182, 0.6943], ["Zr", 0.3246, 0.9813, 0.5567], ["Sm", 0.1394, 0.2531, 0.5553], ["O", 0.2622, 0.8179, 0.9921], ["O", 0.0351, 0.7581, 0.4488], ["O", 0.9229, 0.4504, 0.8962], ["Sm", 0.9524, 0.1265, 0.0712], ["O", 0.1357, 0.7798, 0.2375], ["O", 0.3435, 0.059, 0.2208], ["Zr", 0.0344, 0.5953, 0.5527], ["O", 0.8276, 0.9435, 0.942], ["Sm", 0.3646, 0.4585, 0.1534], ["Zr", 0.0987, 0.9483, 0.3494], ["O", 0.7883, 0.7067, 0.3134], ["O", 0.0268, 0.2863, 0.394], ["O", 0.2452, 0.5635, 0.9537], ["O", 0.7201, 0.3489, 0.0748], ["O", 0.8163, 0.7091, 0.8335], ["Zr", 0.4148, 0.7191, 0.9626], ["O", 0.1098, 0.639, 0.7249], ["N", 0.3162, 0.1244, 0.9365], ["Zr", 0.604, 0.4935, 0.9657], ["O", 0.6203, 0.1706, 0.6128], ["Zr", 0.6156, 0.0015, 0.5365], ["O", 0.3083, 0.1606, 0.6542], ["O", 0.0404, 0.7627, 0.9663], ["O", 0.7848, 0.9991, 0.6579], ["O", 0.8572, 0.6855, 0.5697], ["O", 0.4827, 0.9022, 0.6126], ["Zr", 0.2163, 0.4991, 0.7682], ["Zr", 0.9649, 0.3218, 0.7773], ["Zr", 0.3088, 0.7258, 0.3374], ["Zr", 0.9107, 0.0244, 0.7872], ["O", 0.2167, 0.9701, 0.6956], ["Sm", 0.7797, 0.556, 0.7186], ["O", 0.718, 0.3133, 0.3388], ["O", 0.0871, 0.0366, 0.1918], ["N", 0.1665, 0.4692, 0.5739], ["O", 0.6528, 0.0629, 0.3485], ["O", 0.537, 0.8453, 0.9834], ["Zr", 0.5892, 0.4207, 0.3894], ["O", 0.7229, 0.4911, 0.5059], ["Zr", 0.8838, 0.8701, 0.555], ["N", 0.7522, 0.6036, 0.0602]]}, "run_times": ["r²SCAN and HSE06 on the channel's crystal in our DFT code (8 atoms): 8 s on 16 vCPUs (Intel Xeon).", "melt, quench and vibrations of the glass with PET-MAD, 6 runs (101 atoms): 1,404 to 2,249 s each on 4 vCPUs (AMD EPYC, Intel Xeon).", "r²SCAN relaxation of the glass in our DFT code, 6 runs (101 atoms): 191 to 884 s each on 16 vCPUs (AMD EPYC, Intel Xeon).", "levels of the glass in our DFT code, once with HSE06 and twice with dielectric-dependent PBE0, 6 runs (101 atoms): 217 to 870 s each on 16 vCPUs (AMD EPYC, Intel Xeon).", "melt and quench of the insulator on the channel with PET-MAD, 10 runs (274 atoms): 856 to 3,423 s each on 16 vCPUs (AMD EPYC, Intel Xeon).", "r²SCAN relaxation of the stack in our DFT code, 10 runs (370 atoms): 209 to 352 s each on 16 vCPUs (AMD EPYC)."]}